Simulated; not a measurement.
{"material": "amorphous In₉₁Hf₉ oxide", "nominal_atomic_percent": {"Hf": 3.54, "In": 35.76, "O": 60.71}, "how_its_cells_were_made": "The learned potential PET-MAD-S 1.6 cooled 6 melts of about 100 atoms (starting temperature 3300 to 3900 K) at 73 to 85 K/ps, with its pressure corrected to DFT's, to 45% of their starting temperature, and then to 300 K in a few ps. VASP, in r²SCAN+rVV10 without spin, then relaxed each glass's atoms and volume at 0 K. Springs kept the hot anions from pairing. So fast a quench leaves more disorder than a real glass has, and the composition may really crystallise or unmix.", "cell": "Number 1 of 6. One cell's values scatter about the glass's.", "atoms_in_the_cell": {"Hf": 4, "In": 36, "O": 62}, "structure": {"method": "A learned potential's quench, last relaxed in r²SCAN+rVV10 by our DFT code.", "cubic_cell_side_angstrom": 11.02, "positions_angstrom": {"Hf": [[3.59, 8.77, 5.07], [7.45, 5.94, 1.52], [4.17, 4.35, 0.52], [6.99, 2.23, 10.87]], "In": [[2.35, 1.13, 6.09], [0.91, 9.78, 10.72], [9.42, 4.23, 9.86], [5.0, 7.51, 10.56], [10.77, 5.7, 1.79], [9.57, 2.8, 2.99], [0.85, 2.78, 0.63], [5.81, 1.22, 8.22], [6.45, 6.13, 4.91], [1.37, 6.43, 9.96], [0.63, 6.87, 5.1], [3.21, 3.26, 8.61], [0.56, 8.78, 7.72], [0.38, 8.66, 2.46], [1.15, 0.44, 3.06], [3.66, 0.98, 0.35], [6.66, 0.04, 5.27], [6.33, 4.86, 8.42], [2.17, 3.62, 3.73], [8.56, 10.63, 8.56], [6.1, 8.55, 7.71], [6.64, 3.1, 2.83], [8.98, 11.0, 1.29], [0.29, 1.19, 8.6], [2.99, 6.86, 2.03], [9.06, 6.84, 7.31], [3.47, 6.16, 6.97], [5.26, 3.24, 5.54], [3.29, 10.15, 8.55], [8.4, 2.92, 6.78], [8.93, 7.88, 10.36], [4.18, 0.68, 3.37], [8.7, 8.48, 4.29], [0.58, 4.36, 6.93], [10.04, 0.45, 5.32], [6.08, 9.16, 2.14]], "O": [[1.09, 7.16, 1.08], [3.8, 1.25, 7.73], [4.93, 4.0, 9.69], [10.29, 7.14, 3.41], [3.3, 6.17, 10.83], [9.2, 6.36, 0.69], [10.3, 8.28, 6.14], [10.63, 1.32, 1.85], [2.1, 7.76, 6.45], [8.3, 4.51, 2.82], [10.61, 7.2, 8.99], [5.38, 2.83, 1.2], [4.97, 9.28, 9.47], [4.42, 8.17, 1.5], [10.58, 10.21, 9.11], [0.71, 1.69, 4.76], [4.54, 6.97, 5.28], [10.08, 9.24, 0.68], [1.83, 5.01, 5.28], [2.54, 1.81, 2.17], [10.22, 5.61, 6.03], [8.05, 0.45, 10.45], [7.22, 7.16, 3.21], [7.77, 4.1, 0.16], [2.71, 10.65, 4.49], [2.18, 0.32, 10.02], [9.93, 3.69, 7.93], [0.33, 3.87, 2.59], [1.46, 10.7, 7.3], [7.04, 4.59, 6.39], [2.1, 7.84, 3.72], [7.01, 7.83, 0.4], [7.93, 9.85, 2.68], [10.51, 2.22, 10.21], [6.54, 1.88, 6.41], [4.35, 4.24, 7.08], [1.5, 2.55, 7.51], [4.89, 10.94, 1.62], [3.48, 2.36, 4.78], [5.6, 5.66, 0.94], [5.93, 1.54, 3.99], [8.87, 2.17, 4.8], [0.24, 4.76, 10.9], [5.57, 4.5, 3.92], [5.19, 6.71, 8.35], [2.98, 4.79, 2.2], [2.03, 5.23, 8.29], [7.43, 7.57, 6.07], [10.66, 10.12, 3.77], [9.57, 1.02, 7.31], [8.14, 8.57, 8.58], [4.25, 9.42, 6.8], [1.7, 10.04, 1.6], [8.44, 10.17, 5.43], [5.29, 9.71, 4.22], [7.32, 2.76, 8.84], [6.72, 10.55, 7.46], [5.33, 1.24, 10.18], [2.73, 2.97, 10.71], [7.97, 1.84, 1.73], [8.17, 5.79, 8.94], [1.96, 8.53, 9.38]]}}, "density": {"method": "The volume that VASP's r²SCAN+rVV10 gave after the learned potential's quench.", "known_error": "It was 4% from the measured density (root mean square) in 45 oxide glasses and dense films.", "g_per_cm3": 7.25}, "thermal_conductivity": {"method": "Calculated by the harmonic theory of Allen and Feldman, in r²SCAN+rVV10 without spin, by our plane-wave PAW DFT code. That relaxed the cell's atoms again at its volume, to 0.003 eV/Å, and found its force constants by perturbation theory, at 500 eV and Γ. They were interpolated to 4×4×4 wavevectors, with the long-ranged forces of the Born charges. A mode's diffusivity sums its couplings to the others by the heat flux, and we gave that sum's delta function a Gaussian's standard deviation of 0.98 meV, which is four spacings of the lower half of the modes. The modes have Bose–Einstein statistics, and the structure is frozen at every temperature. Anharmonicity, the long free paths of sound waves, any electrons' heat and a film's interfaces are left out.", "known_error": "It usually reads low, and it failed its check on films. For about 55 bulk oxide glasses at room temperature, it gave a median 0.8 of the measured value, and 0.65 to 1.1 for eight in ten. About a quarter of those were measured as diffusivities, which we multiplied by our own heat capacities. For 19 oxide and nitride films the median was 0.8 too, but that range was 0.5 to 1.6, and it predicted the changes between one laboratory's films no better than assuming none. In–Zn and In–Ga–Zn oxides read 0.45 to 0.75, and no oxide of Hf or Zr could be checked. Other temperatures are nearly unchecked, and the cold values can be much lower still, as Si₃N₄'s was at 100 K.", "cautions": ["Some of these results are doubtful; see the notes after them."], "at_300_k_w_per_m_k": 0.814, "along_x_y_and_z_at_300_k_w_per_m_k": [0.816, 0.807, 0.82], "by_temperature_w_per_m_k": {"100 K": 0.456, "150 K": 0.6, "200 K": 0.7, "250 K": 0.768, "300 K": 0.814, "400 K": 0.869, "500 K": 0.899, "600 K": 0.916}, "notes_on_the_results": {"cautions": ["In this cell, the Bragg reflections are near or over our limit for a glass, so there may be some crystalline order."]}}, "dielectric_response": {"method": "Perturbation theory in r²SCAN+rVV10 by our DFT code, on a shifted 2×2×2 mesh, with the ions' part from the harmonic modes at Γ. One soft mode can dominate that part in a cell.", "known_error": "These weren't themselves checked against measurements. In 356 oxide cells both constants were a median 2% above those of a method in VASP, whose static constant erred by about 25% against measured oxides. That one was 1.6 to 1.8 times too high for five of nine films with much La or Zr, and only 0.4 to 0.6 of the four highest measured constants, those of Nb₂O₅, SrTa₂O₆, LaLuO₃ and a bismuth borate.", "electronic_dielectric_constant": 4.52, "static_dielectric_constant": 17.5, "mean_born_charges_e": {"Hf": 5.04, "In": 3.29, "O": -2.23}}, "run_times": ["r²SCAN+rVV10 relaxation, perturbation theory with a field and Allen–Feldman sums in our DFT code (102 atoms): 812 s on 16 vCPUs (AMD EPYC)."]}